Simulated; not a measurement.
{"formula": "NbV2Se6", "space_group": "C2/m", "property": "magnetic ground state among collinear orders", "method": {"name": "r²SCAN+rVV10", "program": "dft", "known_error": "On metals of V to Ni other than oxides and halides in our tests, it told rightly whether a magnet has a net moment or is an antiferromagnet in 82 of 96, made strong magnets' net moments 14% too large on average, and gave moments to 13 of 22 that have no magnetic order. Its competing phases and elements may have used any of our builds. Put on one zero, their energies agreed within 0.13 meV per atom in nine of ten, but about one magnetic run in fifty ended in another state."}, "notes": ["The moments are spins alone, and a site's is that within a sphere whose radius is about 0.4 of its atom's shortest bond.", "A label such as Se1 counts that element's sites, in the structure's order.", "The polarisation is averaged over about 0.1 eV.", "Moments that are too large can reverse the polarisation's sign, as they do in iron.", "In our tests, without rVV10, r²SCAN made most magnetic metals' net moments too large, a few by over half. A weak moment can be several times too large, and even a large one may not be real.", "Without a U, r²SCAN+rVV10 can turn an insulating sulfide or selenide with moments into a metal, as r²SCAN did GaV₄S₈ in our tests, though most such metals had no gap in HSE06 either."], "caution": "Some of these results are doubtful; see the notes after them.", "structure": {"cell": {"a": 16.041, "b": 3.486, "c": 7.494, "beta": 109.87}, "sites": [["Nb", "2a", 0, 0, 0], ["V", "4i", 0.3269, 0, 0.6592], ["Se", "4i", 0.1694, 0, 0.0931], ["Se", "4i", 0.1664, 0, 0.5782], ["Se", "4i", 0.4966, 0, 0.7432]], "relaxed_in": "r²SCAN+rVV10", "starting_structure": "a calculated one from the Alexandria database"}, "values": {"magnetic_order": "ferromagnetic", "kind_of_order_is_decided_in_this_method": false, "net_moment_μB_per_formula_unit": 2.9, "magnetisation_T": 0.17, "site_moments_μB": {"Nb": 0.17, "V": 1.42, "Se1": -0.09, "Se2": -0.12, "Se3": -0.06}, "spin_polarisation_at_fermi_level_percent": 76, "list_of_orders": [{"order": "parallel spins", "energy_meV_per_magnetic_atom": 0}, {"order": "spins opposed in none of the V–V pairs at 3.29 Å, none at 6.13 Å and all at 6.62 Å", "energy_meV_per_magnetic_atom": 2.1}, {"order": "spins opposed in none of the V–V pairs at 3.29 Å, all at 6.13 Å and none at 6.62 Å", "energy_meV_per_magnetic_atom": 27}, {"order": "spins opposed in none of the V–V pairs at 3.29 Å, all at 6.13 Å and all at 6.62 Å", "energy_meV_per_magnetic_atom": 28}, {"order": "spins opposed in all of the V–V pairs at 3.29 Å, all at 6.13 Å and all at 6.62 Å", "energy_meV_per_magnetic_atom": 67}]}, "ground_state": {"method": "r²SCAN+rVV10", "program": "dft", "energy_above_hull_meV_per_atom": 37}, "notes_on_the_results": {"notes": ["By their coarse meshes of k-points, the list's energies can be several meV off.", "The magnetic order is undecided, since the lowest states are too close to rank with confidence. One of them has opposed spins and no net moment, and the values are for another.", "This is the lowest state found from 19 collinear starts. The list's distances and energies, per V, are from rougher runs with fewer k-points, on the structure relaxed from parallel spins. With the two compared states relaxed and with the full k-points, the best other state lies 2.9 meV per V higher. The list leaves out further states, from +46 up."]}}